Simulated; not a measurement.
{"material": "amorphous Hf₇₀Al₂₅Si₅ oxynitride with 50% N", "nominal_atomic_percent": {"Al": 10.0, "Hf": 28.0, "N": 30.0, "O": 30.0, "Si": 2.0}, "how_its_cells_were_made": "The learned potential PET-MAD-S 1.6 cooled 6 melts of about 100 atoms (starting temperature 4400 to 4500 K) at 97 to 99 K/ps, with its pressure corrected to DFT's, to 45% of their starting temperature, and then to 300 K in a few ps. VASP, in r²SCAN+rVV10 without spin, then relaxed each glass's atoms and volume at 0 K. Springs kept the hot anions from pairing. So fast a quench leaves more disorder than a real glass has, and the composition may really crystallise or unmix.", "cell": "Number 3 of 6. One cell's values scatter about the glass's.", "atoms_in_the_cell": {"Al": 10, "Hf": 28, "N": 30, "O": 30, "Si": 2}, "structure": {"method": "A learned potential's quench, last relaxed in r²SCAN+rVV10 by our DFT code.", "cubic_cell_side_angstrom": 10.866, "positions_angstrom": {"Al": [[0.83, 6.01, 0.24], [2.72, 8.0, 3.45], [10.53, 6.71, 2.36], [0.94, 0.78, 2.05], [8.12, 7.16, 5.75], [4.7, 9.16, 1.71], [8.36, 6.97, 8.29], [9.27, 7.84, 10.67], [7.53, 2.36, 1.36], [1.44, 8.75, 0.79]], "Hf": [[9.18, 1.3, 7.26], [6.95, 6.9, 2.75], [3.72, 3.24, 5.57], [10.02, 9.18, 7.29], [3.56, 1.18, 7.99], [0.56, 3.81, 3.52], [10.44, 3.43, 0.55], [10.65, 9.46, 4.22], [2.87, 9.04, 6.43], [3.4, 0.26, 3.46], [4.64, 4.16, 8.58], [6.99, 4.82, 10.57], [1.21, 1.17, 5.87], [9.75, 4.22, 6.26], [2.52, 6.11, 7.48], [3.92, 9.16, 9.53], [0.62, 6.77, 5.33], [1.01, 0.06, 9.61], [1.08, 3.64, 8.54], [9.49, 1.33, 3.84], [6.24, 9.52, 6.97], [6.44, 1.79, 4.94], [5.08, 3.81, 2.56], [7.91, 10.67, 9.71], [4.12, 1.41, 0.5], [4.69, 6.36, 5.18], [7.41, 10.35, 2.1], [4.14, 6.15, 0.92]], "N": [[7.62, 6.77, 9.99], [6.71, 3.88, 8.74], [3.35, 0.2, 9.93], [7.89, 2.73, 6.23], [10.6, 2.62, 5.14], [5.21, 2.36, 6.89], [5.07, 8.06, 0.25], [7.33, 1.08, 8.25], [6.24, 9.34, 9.15], [7.58, 1.82, 3.17], [1.15, 0.2, 3.85], [2.3, 2.7, 7.12], [0.84, 8.6, 6.33], [10.79, 7.56, 0.71], [0.65, 5.25, 6.99], [5.11, 0.1, 1.8], [10.64, 2.21, 2.28], [0.83, 7.69, 3.44], [9.8, 10.69, 8.81], [6.15, 5.38, 1.69], [9.95, 10.85, 5.86], [0.32, 5.0, 1.78], [9.16, 10.26, 3.12], [1.68, 0.06, 7.59], [2.7, 6.99, 5.46], [2.88, 9.15, 1.97], [4.13, 5.09, 6.76], [8.48, 3.64, 0.51], [7.9, 9.03, 0.41], [7.95, 8.39, 7.11]], "O": [[4.31, 10.17, 7.56], [5.0, 5.4, 10.12], [8.81, 6.82, 2.54], [5.16, 8.07, 6.22], [6.22, 8.77, 2.7], [3.22, 7.87, 8.12], [6.53, 10.79, 5.41], [0.14, 4.86, 9.98], [1.8, 9.05, 9.92], [2.64, 4.87, 9.04], [10.28, 5.22, 4.51], [4.09, 2.52, 9.52], [5.82, 2.71, 0.96], [10.14, 2.95, 7.87], [2.38, 6.79, 0.34], [2.36, 3.74, 4.19], [8.52, 5.83, 6.9], [9.8, 7.8, 8.92], [0.78, 2.16, 10.07], [5.18, 4.45, 4.48], [9.61, 7.86, 5.19], [3.44, 9.36, 4.5], [7.81, 0.82, 0.55], [0.62, 10.47, 0.79], [4.14, 6.85, 3.1], [3.2, 1.0, 5.42], [2.62, 1.4, 1.84], [3.55, 4.31, 1.55], [6.84, 6.62, 4.7], [4.7, 2.06, 3.84]], "Si": [[6.77, 2.6, 7.63], [6.63, 8.21, 10.38]]}}, "density": {"method": "The volume that VASP's r²SCAN+rVV10 gave after the learned potential's quench.", "known_error": "It was 4% from the measured density (root mean square) in 45 oxide glasses and dense films.", "g_per_cm3": 8.06}, "thermal_conductivity": {"method": "Calculated by the harmonic theory of Allen and Feldman, in r²SCAN+rVV10 without spin, by our plane-wave PAW DFT code. That relaxed the cell's atoms again at its volume, to 0.003 eV/Å, and found its force constants by perturbation theory, at 500 eV and Γ. They were interpolated to 4×4×4 wavevectors, with the long-ranged forces of the Born charges. A mode's diffusivity sums its couplings to the others by the heat flux, and we gave that sum's delta function a Gaussian's standard deviation of 1.2 meV, which is four spacings of the lower half of the modes. The modes have Bose–Einstein statistics, and the structure is frozen at every temperature. Anharmonicity, the long free paths of sound waves, any electrons' heat and a film's interfaces are left out.", "known_error": "It usually reads low, and it failed its check on films. For about 55 bulk oxide glasses at room temperature, it gave a median 0.8 of the measured value, and 0.65 to 1.1 for eight in ten. About a quarter of those were measured as diffusivities, which we multiplied by our own heat capacities. For 19 oxide and nitride films the median was 0.8 too, but that range was 0.5 to 1.6, and it predicted the changes between one laboratory's films no better than assuming none. In–Zn and In–Ga–Zn oxides read 0.45 to 0.75, and no oxide of Hf or Zr could be checked. Other temperatures are nearly unchecked, and the cold values can be much lower still, as Si₃N₄'s was at 100 K.", "at_300_k_w_per_m_k": 0.738, "along_x_y_and_z_at_300_k_w_per_m_k": [0.709, 0.748, 0.757], "by_temperature_w_per_m_k": {"100 K": 0.349, "150 K": 0.481, "200 K": 0.589, "250 K": 0.674, "300 K": 0.738, "400 K": 0.823, "500 K": 0.873, "600 K": 0.903}}, "dielectric_response": {"method": "Perturbation theory in r²SCAN+rVV10 by our DFT code, on a shifted 2×2×2 mesh, with the ions' part from the harmonic modes at Γ. One soft mode can dominate that part in a cell.", "known_error": "These weren't themselves checked against measurements. In 356 oxide cells both constants were a median 2% above those of a method in VASP, whose static constant erred by about 25% against measured oxides. That one was 1.6 to 1.8 times too high for five of nine films with much La or Zr, and only 0.4 to 0.6 of the four highest measured constants, those of Nb₂O₅, SrTa₂O₆, LaLuO₃ and a bismuth borate.", "electronic_dielectric_constant": 5.13, "static_dielectric_constant": 19.4, "mean_born_charges_e": {"Al": 2.85, "Hf": 4.68, "N": -3.03, "O": -2.5, "Si": 3.21}}, "run_times": ["r²SCAN+rVV10 relaxation, perturbation theory with a field and Allen–Feldman sums in our DFT code (100 atoms): 1,021 s on 16 vCPUs (AMD EPYC)."]}